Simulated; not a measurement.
{"property": "core-level binding energies and their shifts (XPS)", "surface": "β-Si₃N₄(0001) with 6.0 NH₂ and 6.0 NH per nm²", "species": "What this step leaves on the surface.", "step": "Next cycle's ligand exchange, on β-Si₃N₄(0001) with 6.0 NH₂ and 6.0 NH per nm²: first HfCl₄ binds at N–H and loses Cl as HCl; then NH₃ replaces the grafted group's Cl with NH₂, releasing HCl (three times); and in this step Si₂Cl₆ binds at the grafted group's N–H and loses Cl as HCl", "equation": "Hf–N–H* + Si₂Cl₆ → Hf–N–Si(SiCl₃)Cl₂* + HCl", "notation": "A star marks what is bound to the surface. The atoms before a grafted atom count the surface's hydrogens that its ligands have taken, and it may be bonded to more. SiCl₃ is trichlorosilyl.", "molecules": ["HfCl₄, hafnium tetrachloride", "NH₃, ammonia", "Si₂Cl₆, hexachlorodisilane (HCDS)", "HCl, hydrogen chloride"], "structure_from": "r²SCAN+rVV10 in our DFT code relaxed it, after a search with a learned potential. Nothing here shows that the step occurs, and the product may have lower forms.", "series": ["Core levels after a step on β-Si₃N₄(0001) with 6.0 NH₂ and 6.0 NH per nm²: first HfCl₄ binds at N–H and loses Cl as HCl; then NH₃ replaces the grafted group's Cl with NH₂, releasing HCl (three times); and in this step a precursor of Si binds at the grafted group's N–H and loses Cl as HCl, changing the rest of the precursor", "Core levels after a step on β-Si₃N₄(0001) with 6.0 NH₂ and 6.0 NH per nm², at a grafted M–NH₂: Si₂Cl₆ binds at N–H and loses Cl as HCl, changing the hydroxide or amide that is grafted beneath"], "slab": "The slab was cut from the bulk crystal, with five atomic planes. Its lowest layers are held at the bulk's places, and their cut bonds are capped with H. Its top was annealed with the learned potential PET-MAD-S 1.6, and r²SCAN+rVV10 then chose among several forms. Here its cell has 47 Si, 72 N, 49 H, Hf and 5 Cl in all, on 1.50 nm², which makes 0.67 of the added species per nm². The crystal's own narrow channels run straight through the slab, to its held back.", "definition": "A binding energy is the energy that takes one electron out of that atom's core shell, with the other electrons relaxed and the nuclei held, as in the main line of an X-ray photoelectron spectrum (XPS). It counts from the clean face's vacuum level, with the substrate's own lines held where they are on the clean face, as spectra are aligned in practice. A measured spectrum counts from the sample's Fermi level, and so lies several eV lower, so it's the distances between the lines here, the substrate's included, that compare with one. A shift is this line less the other, so that a positive one is a higher binding energy. Its initial-state part is the change in the depth of the shell's Kohn–Sham level without a hole, and its final-state part is the rest, which is negative where the hole is better screened. Satellites, multiplets and vibrations are left out.", "method": "Plane-wave PAW DFT in VASP 6.6.1, in r²SCAN, HSE06 and PBEsol, all on that one structure, with a cutoff of 450 eV, real-space projectors, Gaussian smearing of 0.05 eV, the Γ point, and the Coulomb kernel cut off across the vacuum. The PAW files are Si_GW, N_GW, H, Hf_sv_GW and Cl_GW. Each energy is the difference of two self-consistent total energies, with and without the hole (ΔSCF). The hole is spherical and has no spin, and the rest of the core is frozen. The runs have no spin. The electron leaves the slab. Our own classical correction turns the thin slab, with a hole in every cell, into a thick solid with one hole. It treats the hole as a charge in a layered dielectric (after Komsa and Pasquarello, Phys. Rev. Lett. 110, 095505, 2013), whose permittivity is the slab's own answer to a field in r²SCAN. With a hole the bands' fillings are held, with few or no empty bands, so VASP's warnings of too few bands and of their order are expected. The energy is minimised until a step gains under 3 meV, or for at most 16 steps (twice, if those still gain over 30), in PBEsol from the ground state's orbitals, and then in each other functional from the last one's. That aims at the state which grows out of the ground state, though where the hole pulls an empty level down, electrons can drift into it. Charges are Bader's, from critic2, and count the hole's own. They're only a rough guide to a shift, since a hole makes its atom's basin swell, and the border between two atoms of one element moves easily. So a species' gain of Bader electrons overstates what the hole draws from the slab, most of all where its atom is bonded to the surface. A bond here is a distance within about 0.4 Å of the sum of two covalent radii. For H that is 0.3 Å, so a line's fragment may be named without an H that bridges to the surface.", "scale": "The calculation gives only differences, so each functional is made to match one measured line of each element, which no shift depends on: Hf 4f7/2 at 14.2 eV from the Fermi level in hafnium (as given by the X-Ray Data Booklet), with HSE06 made to match r²SCAN on HfCl4 gas instead; Si 2p3/2 at 107.1 eV in SiH4 gas (our estimate from the 107.3 eV that Ozaki et al., 2016 give for Si 2p, which we take for the doublet's centre); Cl 2p3/2 at 207.39 eV in HCl gas (as given by Beach, 1985); N 1s at 405.52 eV in NH3 gas (as given by Jana and Herbert, 2023). ", "known_errors": "Our lab check was on OH, water and small molecules on oxides, half of them on TiO₂. r²SCAN missed 14 measured shifts between two lines of one element in one sample by 0.30 eV on average, or 11% of their mean size (HSE06 by 0.31 eV and PBEsol by 0.29 eV), and by 1.1 at most, and had the right sign in 14 of the 14 of 0.2 eV or more. It missed 4 distances between lines of unlike elements by 0.34 eV on average, or 0.16% (HSE06 by 0.26 eV and PBEsol by 0.53 eV), and by 0.5 at most. That met our own marks. It had no case like this one, with such a species on this sort of substrate, so these values' errors may be larger. A transition metal's own line in a compound is less sure: r²SCAN missed 6 measured shifts of Ti, Cr, Fe and Co between gases by 0.45 eV on average, or 18% (HSE06 by 0.30 eV). The scale of Hf is set in a metallic crystal, and carries over to other materials less well. On such scales r²SCAN's binding energies of gases were off from measurements by -0.1 to +0.1 eV for Sn, -1.2 to -0.3 eV for Ti, -1.1 to -0.3 eV for Cr, +0.3 to +0.4 eV for Fe and +0.2 to +0.9 eV for Co (at most 0.3%), and no other element was tested. A distance between such a line and another element's has that error too, and shifts between like compounds should be surer. On the molecules by which we chose the PAW files, r²SCAN's shifts differed on average from those of all-electron PySCF, whose whole core relaxes, by 0.04 eV for Hf (2%; 3 molecules; 0.25 eV in the final-state part alone), 0.18 eV for Si (7%; 6 molecules; 0.11 eV in the final-state part alone), 0.09 eV for Cl (3%; 7 molecules; 0.03 eV in the final-state part alone) and 0.04 eV for N (1%; 8 molecules; 0.02 eV in the final-state part alone). In tests on a few insulators and semiconductors, a line moved by 0.03 eV on average and 0.16 at most with the holes twice as far apart, at the same coverage (21 holes, in PBEsol); by 0.03 eV on average and 0.10 at most with a thicker slab (9 holes, in PBEsol); by 0.01 eV on average and 0.08 at most with a finer k-mesh (15 holes, in PBEsol); by 0.03 eV on average and 0.13 at most with a cutoff of 600 eV and exact projectors (9 holes, in r²SCAN). Between our thin slabs of one compound, the distance of the substrate's own lines from each other varies by up to about 0.4 eV (0.7 in SrTiO₃). No shift of a surface species from a free molecule was checked against measurements, and such a one also has the error of the face's vacuum level. The lines are for this coverage, and include the field of the species in the other cells. In three PBEsol tests outside metals, a quarter of the coverage moved a line by 0.14 to 0.37 eV, or 14 to 27% of the species' change to the vacuum level. A line also depends on its structure: bonds 0.02 Å shorter moved one molecule's Hf 4f by 0.22 eV.", "substrate": {"about": "Its own lines are of a hole on one atom near the clean slab's middle, which is only 4 Å under its outermost atoms, moved by their initial-state shifts to the mean of that element's atoms there.", "binding_energy_eV": {"Si 2p3/2": {"r²SCAN": 104.67, "HSE06": 104.68, "PBEsol": 104.55}, "N 1s": {"r²SCAN": 400.42, "HSE06": 400.44, "PBEsol": 400.55}}, "standard_deviation_of_those_atoms'_levels_in_r²SCAN_eV": {"Si": 0.05, "N": 0.1}, "electronic_permittivity_in_the_slab's_middle_in_r²SCAN": 4.0, "change_of_the_vacuum_level_from_the_clean_face's_in_r²SCAN_eV": 1.96}, "lines": [{"line": "Hf 4f7/2", "atom": "Hf1", "which_is": "Hf in Cl5H5HfN3Si2, bonded to 3 N, and to 4 N of the surface", "atoms_like_it_with_itself": 1, "bond_lengths_ang": {"N": [2.1, 2.12, 2.3], "surface N": [2.13, 2.29, 2.54, 2.55]}, "height_over_the_clean_face's_outermost_heavy_atom_ang": 0.6, "binding_energy_eV": {"r²SCAN": 19.45, "HSE06": 19.39, "PBEsol": 19.08}, "shifts": [{"from": "free HfCl4's Hf bonded to 4 Cl", "eV": {"r²SCAN": -4.82, "HSE06": -4.88, "PBEsol": -4.81}, "initial-state_part_in_r²SCAN_eV": -3.53, "final-state_part_in_r²SCAN_eV": -1.29}], "in_r²SCAN": {"bader_charge_without_and_with_the_hole_e": [2.49, 2.52], "species'_gain_of_bader_electrons_with_the_hole": 0.49, "correction_for_the_hole's_images_already_included_eV": 2.3}}, {"line": "Si 2p3/2", "atom": "Si2", "which_is": "Si in Cl5H5HfN3Si2, bonded to 2 N, 2 Cl and Si", "atoms_like_it_with_itself": 1, "bond_lengths_ang": {"N": [1.7, 1.91], "Cl": [2.09, 2.35], "Si": [2.37]}, "height_over_the_clean_face's_outermost_heavy_atom_ang": 3.2, "binding_energy_eV": {"r²SCAN": 104.92, "HSE06": 105.01, "PBEsol": 104.83}, "shifts": [{"from": "the substrate's own line", "eV": {"r²SCAN": 0.25, "HSE06": 0.34, "PBEsol": 0.28}, "initial-state_part_in_r²SCAN_eV": 0.32, "final-state_part_in_r²SCAN_eV": -0.07}, {"from": "free Si2Cl6's Si bonded to 3 Cl and Si", "eV": {"r²SCAN": -4.27, "HSE06": -4.28, "PBEsol": -4.22}, "initial-state_part_in_r²SCAN_eV": -3.26, "final-state_part_in_r²SCAN_eV": -1.01}], "in_r²SCAN": {"bader_charge_without_and_with_the_hole_e": [2.66, 1.71], "species'_gain_of_bader_electrons_with_the_hole": 0.15, "correction_for_the_hole's_images_already_included_eV": 2.55}}, {"line": "Cl 2p3/2", "atom": "Cl3", "which_is": "Cl in Cl5H5HfN3Si2, bonded to Si", "atoms_like_it_with_itself": 1, "bond_lengths_ang": {"Si": [2.35]}, "height_over_the_clean_face's_outermost_heavy_atom_ang": 3.6, "binding_energy_eV": {"r²SCAN": 201.25, "HSE06": 201.2, "PBEsol": 201.34}, "shifts": [{"from": "free Si2Cl6's Cl bonded to Si", "eV": {"r²SCAN": -5.21, "HSE06": -5.26, "PBEsol": -5.08}, "initial-state_part_in_r²SCAN_eV": -3.96, "final-state_part_in_r²SCAN_eV": -1.25}], "in_r²SCAN": {"bader_charge_without_and_with_the_hole_e": [-0.76, -0.01], "species'_gain_of_bader_electrons_with_the_hole": 0.11, "correction_for_the_hole's_images_already_included_eV": 2.6}}, {"line": "Cl 2p3/2", "atom": "Cl4", "which_is": "Cl in Cl5H5HfN3Si2, bonded to Si", "atoms_like_it_with_itself": 4, "bond_lengths_ang": {"Si": [2.04]}, "height_over_the_clean_face's_outermost_heavy_atom_ang": 5.2, "binding_energy_eV": {"r²SCAN": 203.37, "HSE06": 203.35, "PBEsol": 203.33}, "shifts": [{"from": "free Si2Cl6's Cl bonded to Si", "eV": {"r²SCAN": -3.09, "HSE06": -3.11, "PBEsol": -3.1}, "initial-state_part_in_r²SCAN_eV": -2.25, "final-state_part_in_r²SCAN_eV": -0.84}], "in_r²SCAN": {"bader_charge_without_and_with_the_hole_e": [-0.73, 0.02], "species'_gain_of_bader_electrons_with_the_hole": 0.11, "range_of_the_like_atoms'_initial-state_shifts_from_this_one_eV": [-0.72, 0.24], "correction_for_the_hole's_images_already_included_eV": 2.7}}, {"line": "N 1s", "atom": "N5", "which_is": "N in Cl5H5HfN3Si2, bonded to 2 H and Hf", "atoms_like_it_with_itself": 1, "bond_lengths_ang": {"H": [1.02, 1.02], "Hf": [2.12]}, "hydrogen_bonds": ["accepted from N, 2.16 Å from the H"], "height_over_the_clean_face's_outermost_heavy_atom_ang": 1.2, "binding_energy_eV": {"r²SCAN": 401.26, "HSE06": 401.25, "PBEsol": 401.33}, "shifts": [{"from": "the substrate's own line", "eV": {"r²SCAN": 0.84, "HSE06": 0.81, "PBEsol": 0.78}, "initial-state_part_in_r²SCAN_eV": 0.19, "final-state_part_in_r²SCAN_eV": 0.65}, {"from": "free NH3's N bonded to 3 H", "eV": {"r²SCAN": -4.26, "HSE06": -4.27, "PBEsol": -4.19}, "initial-state_part_in_r²SCAN_eV": -1.53, "final-state_part_in_r²SCAN_eV": -2.73}], "in_r²SCAN": {"bader_charge_without_and_with_the_hole_e": [-1.39, -1.24], "species'_gain_of_bader_electrons_with_the_hole": 0.19, "correction_for_the_hole's_images_already_included_eV": 2.33}}, {"line": "Si 2p3/2", "atom": "Si6", "which_is": "Si in Cl5H5HfN3Si2, bonded to 3 Cl and Si", "atoms_like_it_with_itself": 1, "bond_lengths_ang": {"Cl": [2.04, 2.08, 2.15], "Si": [2.37]}, "height_over_the_clean_face's_outermost_heavy_atom_ang": 3.3, "binding_energy_eV": {"r²SCAN": 105.93, "HSE06": 106.06, "PBEsol": 105.81}, "shifts": [{"from": "the substrate's own line", "eV": {"r²SCAN": 1.26, "HSE06": 1.38, "PBEsol": 1.26}, "initial-state_part_in_r²SCAN_eV": 1.31, "final-state_part_in_r²SCAN_eV": -0.05}, {"from": "free Si2Cl6's Si bonded to 3 Cl and Si", "eV": {"r²SCAN": -3.25, "HSE06": -3.24, "PBEsol": -3.24}, "initial-state_part_in_r²SCAN_eV": -2.26, "final-state_part_in_r²SCAN_eV": -0.99}], "in_r²SCAN": {"bader_charge_without_and_with_the_hole_e": [1.72, 1.27], "species'_gain_of_bader_electrons_with_the_hole": 0.13, "correction_for_the_hole's_images_already_included_eV": 2.57}}, {"line": "N 1s", "atom": "N7", "which_is": "N in Cl5H5HfN3Si2, bonded to H, Si and Hf", "atoms_like_it_with_itself": 1, "bond_lengths_ang": {"H": [1.01], "Si": [1.7], "Hf": [2.1]}, "height_over_the_clean_face's_outermost_heavy_atom_ang": 1.9, "binding_energy_eV": {"r²SCAN": 400.16, "HSE06": 400.19, "PBEsol": 400.31}, "shifts": [{"from": "the substrate's own line", "eV": {"r²SCAN": -0.26, "HSE06": -0.25, "PBEsol": -0.24}, "initial-state_part_in_r²SCAN_eV": -0.4, "final-state_part_in_r²SCAN_eV": 0.14}, {"from": "free NH3's N bonded to 3 H", "eV": {"r²SCAN": -5.36, "HSE06": -5.33, "PBEsol": -5.21}, "initial-state_part_in_r²SCAN_eV": -2.12, "final-state_part_in_r²SCAN_eV": -3.24}], "in_r²SCAN": {"bader_charge_without_and_with_the_hole_e": [-1.74, -1.44], "species'_gain_of_bader_electrons_with_the_hole": 0.19, "correction_for_the_hole's_images_already_included_eV": 2.43}}, {"line": "N 1s", "atom": "N8", "which_is": "N in Cl5H5HfN3Si2, bonded to 2 H, Si and Hf", "atoms_like_it_with_itself": 1, "bond_lengths_ang": {"H": [1.02, 1.02], "Si": [1.91], "Hf": [2.3]}, "hydrogen_bonds": ["donated to Cl, 2.49 Å from the H"], "height_over_the_clean_face's_outermost_heavy_atom_ang": 2.6, "binding_energy_eV": {"r²SCAN": 402.04, "HSE06": 402.08, "PBEsol": 402.06}, "shifts": [{"from": "the substrate's own line", "eV": {"r²SCAN": 1.62, "HSE06": 1.64, "PBEsol": 1.51}, "initial-state_part_in_r²SCAN_eV": 0.89, "final-state_part_in_r²SCAN_eV": 0.73}, {"from": "free NH3's N bonded to 3 H", "eV": {"r²SCAN": -3.48, "HSE06": -3.44, "PBEsol": -3.46}, "initial-state_part_in_r²SCAN_eV": -0.82, "final-state_part_in_r²SCAN_eV": -2.66}], "in_r²SCAN": {"bader_charge_without_and_with_the_hole_e": [-1.53, -1.39], "species'_gain_of_bader_electrons_with_the_hole": 0.18, "correction_for_the_hole's_images_already_included_eV": 2.49}}, {"line": "N 1s", "atom": "N9", "which_is": "surface N bonded to 2 H and Si, and to Hf of the species", "atoms_like_it_with_itself": 3, "bond_lengths_ang": {"H": [1.02, 1.04], "Si": [1.79], "species Hf": [2.29]}, "hydrogen_bonds": ["donated to N, 2.00 Å from the H"], "height_over_the_clean_face's_outermost_heavy_atom_ang": -0.1, "binding_energy_eV": {"r²SCAN": 402.42, "HSE06": 402.47, "PBEsol": 402.41}, "shifts": [{"from": "the substrate's own line", "eV": {"r²SCAN": 2.0, "HSE06": 2.04, "PBEsol": 1.86}, "initial-state_part_in_r²SCAN_eV": 1.38, "final-state_part_in_r²SCAN_eV": 0.62}], "in_r²SCAN": {"bader_charge_without_and_with_the_hole_e": [-1.63, -1.46], "range_of_the_like_atoms'_initial-state_shifts_from_this_one_eV": [-0.22, 0.15], "correction_for_the_hole's_images_already_included_eV": 2.21}}, {"line": "N 1s", "atom": "N10", "which_is": "surface N bonded to 2 Si, and to Hf of the species", "atoms_like_it_with_itself": 1, "bond_lengths_ang": {"Si": [1.69, 1.69], "species Hf": [2.13]}, "height_over_the_clean_face's_outermost_heavy_atom_ang": -1.5, "binding_energy_eV": {"r²SCAN": 399.7, "HSE06": 399.74, "PBEsol": 399.87}, "shifts": [{"from": "the substrate's own line", "eV": {"r²SCAN": -0.72, "HSE06": -0.69, "PBEsol": -0.68}, "initial-state_part_in_r²SCAN_eV": -0.59, "final-state_part_in_r²SCAN_eV": -0.13}], "in_r²SCAN": {"bader_charge_without_and_with_the_hole_e": [-2.16, -1.63], "correction_for_the_hole's_images_already_included_eV": 2.15}}], "agreement_of_the_functionals": {"shifts_whose_sign_they_agree_on": 15, "shifts_whose_sign_they_disagree_on": 0, "their_mean_span": "0.09 eV, or 3% of the shifts' mean size"}, "clean_face's_top_atoms'_binding_energies_in_r²SCAN_eV": ["N bonded to 2 H and Si, 0.0 Å deep: 402.16", "Si bonded to 4 N, 1.4 Å deep: 104.83", "N bonded to H and 2 Si, 1.5 Å deep: 400.95", "N bonded to 3 Si, 1.2 Å deep: 400.59", "Si bonded to 4 N, 2.9 Å deep: 104.71", "N bonded to 3 Si, 2.9 Å deep: 400.64"], "structure": {"about": "In Å, with z along the outward normal. The atoms with lines are numbered, and the rest of the species and the slab's nearest atoms follow.", "cell_ang": [[13.158, 0.0, 0.0], [-6.579, 11.395, 0.0], [0.0, 0.0, 24.0]], "atoms": ["Hf1 0.00 0.00 0.00", "Si2 1.12 -1.37 2.55", "Cl3 1.37 -3.66 2.97", "Cl4 4.18 -2.03 4.57", "N5 -1.57 1.29 0.61", "Si6 3.47 -1.58 2.72", "N7 0.04 -1.67 1.27", "N8 1.13 0.45 1.95", "N9 -1.82 -1.21 -0.68", "N10 0.38 -0.16 -2.08", "H -2.36 0.86 1.08", "H -1.34 2.10 1.17", "H -0.27 -2.62 1.16", "H 0.58 1.01 2.59", "H 2.06 0.85 1.95", "Cl 4.38 -2.85 1.36", "Cl 4.46 0.25 2.23", "Cl 0.39 -0.95 4.46", "H -2.13 -1.66 0.18", "H -2.51 -0.47 -0.88", "Si -0.60 -0.13 -3.46", "Si 2.06 -0.31 -2.11", "Si -2.17 -2.29 -2.06", "H -3.25 2.34 -0.26", "H 0.05 3.02 -0.42", "H 0.04 -4.30 -0.47", "H 1.47 2.55 0.24", "N 2.30 -0.93 -0.50", "N 0.81 2.36 -0.52", "H -1.71 3.04 -1.33", "H 4.50 1.99 0.25", "H 3.13 -0.63 0.00", "H 2.18 -1.93 -0.36", "N -3.87 -2.54 -1.90", "N 2.78 1.25 -1.96", "N 2.55 -1.16 -3.52", "N -1.66 1.25 -3.40", "H 4.33 -5.44 0.25", "N -1.66 -1.51 -3.50", "N 0.33 -0.15 -4.94", "N -3.94 0.21 -2.09", "N -1.45 -3.83 -2.05"]}, "run_times": ["the ground state of a slab in VASP, in PBEsol and then r²SCAN and then HSE06, with its answer to a field (174 atoms): 2,749 s on 16 vCPUs (AMD EPYC).", "a core hole of a slab in VASP, in PBEsol and then r²SCAN and then HSE06, 10 runs (174 atoms): 939 to 2,001 s each on 16 vCPUs (AMD EPYC, Intel Xeon)."]}